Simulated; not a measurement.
{"material": "amorphous Ge₂₄Se₆₂Te₁₄", "nominal_atomic_percent": {"Ge": 24.0, "Se": 62.0, "Te": 14.0}, "how_its_cells_were_made": "A learned potential (a NEP) cooled 6 melts of about 100 atoms (starting temperature 1200 K) at 0.7 K/ps, under 0.3 GPa, and another, PET-MAD, annealed them. VASP, in r²SCAN+rVV10 without spin, then relaxed each glass's atoms and volume at 0 K. The melts were cooled under a load, which was chosen to bring six trial glasses near their measured densities. So fast a quench leaves more disorder than a real glass has, and the composition may really crystallise or unmix.", "cell": "Number 3 of 6. One cell's values scatter about the glass's.", "atoms_in_the_cell": {"Ge": 24, "Se": 62, "Te": 14}, "structure": {"method": "A learned potential's quench, last relaxed in r²SCAN+rVV10 by our DFT code.", "cubic_cell_side_angstrom": 14.672, "positions_angstrom": {"Ge": [[5.09, 9.34, 10.34], [0.1, 14.59, 5.55], [2.18, 13.82, 14.6], [5.4, 9.51, 2.13], [8.09, 8.67, 1.09], [10.44, 9.5, 10.45], [12.85, 14.6, 9.18], [9.54, 9.03, 7.04], [14.62, 12.62, 2.56], [2.49, 10.93, 0.64], [10.64, 8.24, 3.67], [4.64, 12.04, 8.45], [10.98, 2.0, 0.01], [11.96, 13.62, 4.93], [8.08, 0.17, 0.29], [9.32, 6.16, 6.29], [4.91, 1.57, 13.95], [3.17, 4.17, 1.18], [8.54, 0.4, 4.12], [7.37, 2.41, 11.05], [8.03, 3.11, 5.32], [1.84, 6.04, 12.98], [10.43, 1.9, 10.97], [7.41, 8.11, 11.95]], "Se": [[0.08, 14.37, 0.94], [4.44, 13.23, 6.39], [2.24, 8.52, 6.76], [6.63, 10.35, 11.9], [9.94, 13.44, 14.44], [12.62, 8.55, 10.39], [2.05, 11.89, 13.18], [10.45, 5.37, 0.34], [9.17, 7.51, 10.47], [9.2, 3.94, 10.97], [1.6, 1.52, 6.4], [5.58, 7.07, 10.8], [0.36, 0.05, 9.8], [2.4, 6.34, 10.68], [10.05, 10.75, 12.47], [5.68, 9.95, 8.11], [0.36, 4.18, 13.08], [10.43, 8.88, 1.4], [4.82, 2.43, 1.5], [6.23, 2.38, 8.94], [9.79, 6.02, 3.93], [8.63, 0.39, 11.29], [6.78, 7.71, 2.82], [3.66, 8.86, 0.63], [6.38, 4.6, 4.46], [0.67, 8.1, 13.38], [11.1, 7.26, 7.4], [3.09, 5.36, 3.29], [7.58, 7.68, 6.81], [2.52, 11.86, 9.59], [9.65, 2.43, 3.7], [11.43, 1.77, 8.79], [0.41, 10.46, 1.7], [11.24, 14.66, 1.29], [9.75, 10.06, 4.89], [2.73, 9.62, 10.47], [12.92, 8.39, 4.26], [8.65, 2.43, 14.59], [11.59, 13.19, 10.58], [13.28, 13.22, 6.99], [3.89, 5.63, 14.11], [9.04, 4.03, 7.25], [6.04, 13.27, 9.91], [0.23, 3.18, 9.76], [1.41, 13.03, 4.4], [9.74, 13.64, 5.63], [12.43, 11.99, 3.29], [7.07, 10.82, 1.05], [11.97, 3.78, 1.21], [9.82, 10.82, 8.55], [1.79, 6.17, 6.69], [3.6, 12.82, 1.58], [4.21, 10.3, 4.02], [0.1, 9.37, 7.04], [13.02, 1.0, 4.34], [7.51, 7.08, 14.07], [6.99, 1.04, 5.8], [12.14, 1.84, 12.6], [6.14, 14.24, 13.71], [7.2, 14.2, 2.4], [2.74, 0.95, 13.17], [5.74, 3.32, 12.56]], "Te": [[13.58, 7.22, 0.28], [14.58, 3.21, 7.21], [13.74, 12.62, 11.93], [6.02, 11.82, 5.05], [13.77, 6.02, 3.85], [14.27, 10.27, 9.45], [11.6, 6.57, 13.09], [0.71, 3.51, 0.85], [12.32, 10.77, 13.59], [1.42, 7.17, 2.74], [3.76, 4.98, 7.82], [4.52, 3.41, 5.75], [0.0, 5.7, 10.07], [4.58, 0.68, 9.83]]}}, "density": {"method": "The volume that VASP's r²SCAN+rVV10 gave after the learned potential's quench.", "known_error": "It was about 4% under the measured density in 32 chalcogenide glasses and films.", "g_per_cm3": 4.43}, "thermal_conductivity": {"method": "Calculated by the harmonic theory of Allen and Feldman, in r²SCAN+rVV10 without spin, by our plane-wave PAW DFT code. That relaxed the cell's atoms again at its volume, to 0.003 eV/Å, and found its force constants by perturbation theory, at 300 eV and Γ. They were interpolated to 4×4×4 wavevectors, with the long-ranged forces of the Born charges. A mode's diffusivity sums its couplings to the others by the heat flux, and we gave that sum's delta function a Gaussian's standard deviation of 0.36 meV, which is four spacings of the lower half of the modes. The modes have Bose–Einstein statistics, and the structure is frozen at every temperature. Anharmonicity, the long free paths of sound waves, any electrons' heat and a film's interfaces are left out.", "known_error": "It usually reads low, and it failed its check on changes. For about 35 chalcogenide glasses and films at room temperature, it gave a median of about 0.75 of the measured value, and 0.6 to 1.15 for eight in ten. Most bulk selenides read about 0.7, as did Ge₂Sb₂Te₅, the best-measured film, while one laboratory's films and two Te-rich glasses mostly read high. It followed the changes among bulk Ge–Ga–Se glasses, but among like tellurides it did worse than assuming none. Other temperatures are unchecked, and many such glasses soften or crystallise below 600 K.", "at_300_k_w_per_m_k": 0.129, "along_x_y_and_z_at_300_k_w_per_m_k": [0.134, 0.11, 0.142], "by_temperature_w_per_m_k": {"100 K": 0.116, "150 K": 0.123, "200 K": 0.126, "250 K": 0.128, "300 K": 0.129, "400 K": 0.13, "500 K": 0.13, "600 K": 0.13}}, "dielectric_response": {"method": "Perturbation theory in r²SCAN+rVV10 by our DFT code, on one shifted k-point, with the ions' part from the harmonic modes at Γ. One soft mode can dominate that part in a cell.", "known_error": "These weren't checked against measurements, and defect levels in a quenched cell's gap can inflate them. In 99 chalcogenide cells the electronic constant was a median 6% above that of a method in VASP, and the static one 9%.", "electronic_dielectric_constant": 7.38, "static_dielectric_constant": 10.0, "mean_born_charges_e": {"Ge": 2.45, "Se": -1.03, "Te": 0.35}}, "run_times": ["r²SCAN+rVV10 relaxation, perturbation theory with a field and Allen–Feldman sums in our DFT code (100 atoms): 1,226 s on 16 vCPUs (AMD EPYC)."]}